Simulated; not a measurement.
{"formula": "EuAuIn", "space_group": "Pnma", "property": "altermagnetism and spin splitting", "method": {"name": "r²SCAN", "program": "dft", "known_error": "Its classing of a given order agreed with a second analysis for all 137 antiferromagnets in our tests, so it is as sure as the calculated order and structure."}, "notes": ["The values leave out spin–orbit coupling.", "The remaining notes are on the crystal's structure and ground state.", "r²SCAN puts Eu's filled 4f levels too high, which narrows the gap of a compound of divalent Eu or closes it, and its volume can be 5% too small.", "r²SCAN can choose the wrong magnetic order in a metal."], "caution": "The crystal's structure or ground state is in some doubt; see the notes after the results.", "values": {"is_altermagnet": false, "largest_spin_moment_within_a_sphere_μB": 6.84, "best_other_order_less_best_altermagnet_meV_per_magnetic_atom": -11}, "structure": {"cell": {"a": 7.581, "b": 4.747, "c": 8.362}, "sites": [["Eu", "4c", 0.0221, 0.25, 0.1888], ["Au", "4c", 0.2796, 0.25, 0.8904], ["In", "4c", 0.1636, 0.25, 0.5693]], "relaxed_in": "r²SCAN", "starting_structure": "a measured one from the Crystallography Open Database"}, "ground_state": {"method": "r²SCAN", "program": "dft", "energy_above_hull_meV_per_atom": 0, "magnetic_order": "antiferromagnetic", "kind_of_order_is_decided_in_this_method": false}, "notes_on_the_results": {"notes": ["In the calculated order, spins are opposed in all of the Eu–Eu pairs at 3.93 Å and in half at 3.96 Å. The real crystal's pattern can be another.", "It isn't an altermagnet, since a translation takes one spin's atoms to the other's, which makes the two spins' bands the same at every k-point. Of the orders that were searched, the best altermagnet lies 11 meV per Eu higher. That compares the best order of each sort on the structure and k-points of the search's rougher runs, and so leaves out what each gains by relaxing.", "The remaining notes are on the crystal's structure and ground state.", "The magnetic order is undecided, since the lowest states are too close to rank with confidence.", "In its magnetic order, a distortion strains the crystal by up to 0.2%, which is averaged out in the structure that is given.", "Spin–orbit coupling takes the ground state's density of states at the Fermi level from 0.60 to 0.88 per eV per atom. So large a change may come from a sharp peak, and is then unreliable."]}}